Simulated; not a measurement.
{"formula": "HgCd2Te3", "space_group": "Cmc2_1", "property": "band gap", "method": {"name": "HSE06, without phonons or spin–orbit coupling, but for the values that name the coupling", "program": "dft", "known_error": "In our tests on 150 semiconductors to which it gave 1 to 4 eV, HSE06 missed the measured gap by 0.3 eV on average, and was up to about 1 eV too narrow in ionic ones."}, "notes": ["The change that spin–orbit coupling makes to the gap is from HSE06 made self-consistent with it.", "In our tests on 16 gaps under 4 eV, HSE06 with the coupling was 0.2 eV narrower than measured on average, and it can be 1 eV narrower in an ionic crystal.", "The remaining notes are on the crystal's structure and ground state.", "The ground state's two gaps alone don't show whether spin–orbit coupling has inverted the bands."], "structure": {"cell": {"a": 13.802, "b": 7.971, "c": 7.563}, "sites": [["Hg", "4a", 0, 0.1668, 0], ["Cd", "8b", 0.1669, 0.3333, 0.4988], ["Te", "4a", 0, 0.167, 0.374], ["Te", "8b", 0.1669, 0.3338, 0.8723]], "relaxed_in": "r²SCAN+rVV10", "starting_structure": "a calculated one from the Open Quantum Materials Database"}, "values": {"band_gap_eV": 1.06, "gap_type": "direct", "valence_top_at": "Γ", "conduction_bottom_at": "Γ", "least_direct_gap_eV": 1.06, "band_gap_with_spin_orbit_eV": 0.76, "least_direct_gap_with_spin_orbit_eV": 0.76}, "ground_state": {"method": "r²SCAN+rVV10", "program": "dft", "energy_above_hull_meV_per_atom": 8, "band_gap_eV": 0.66, "band_gap_with_spin_orbit_eV": 0.41, "magnetic_order": "none"}, "run_times": {"this_property": ["HSE06 single point with band energies, 2 runs (12 atoms, bands at 1 k-point): 48 s (3×3×3 k-mesh) and 61 s (36 k-points) on 16 vCPUs (AMD EPYC).", "HSE06+SOC single point (12 atoms, 3×3×3 k-mesh): 1.9 min on 32 vCPUs (AMD EPYC).", "Together these used 89 vCPU-minutes."]}}